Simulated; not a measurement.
{"formula": "Tl4VCl7", "space_group": "C2/m", "property": "altermagnetism and spin splitting", "method": {"name": "r²SCAN+U+rVV10 (U = 1 eV on V)", "program": "dft", "known_error": "Its classing of a given order agreed with a second analysis for all 137 antiferromagnets in our tests, so it is as sure as the calculated order and structure."}, "notes": ["The values leave out spin–orbit coupling.", "The remaining notes are on the crystal's structure and ground state.", "In our tests on five chlorides and bromides, the gap in r²SCAN with a U was up to 1.5 eV too narrow.", "r²SCAN+U+rVV10 can choose the wrong magnetic order, or give one to a crystal that really has none."], "values": {"is_altermagnet": false, "largest_spin_moment_within_a_sphere_μB": 1.76}, "structure": {"cell": {"a": 19.979, "b": 4.918, "c": 7.179, "beta": 104.04}, "sites": [["Tl", "4i", 0.3169, 0, 0.7627], ["Tl", "4i", 0.4212, 0, 0.3567], ["V", "2a", 0, 0, 0], ["Cl", "2b", 0, 0.5, 0], ["Cl", "4i", 0.061, 0, 0.3258], ["Cl", "4i", 0.1073, 0, 0.9138], ["Cl", "4i", 0.2752, 0, 0.3134]], "relaxed_in": "r²SCAN+U+rVV10 (U = 1 eV on V)", "starting_structure": "a calculated one from the Alexandria database"}, "ground_state": {"method": "r²SCAN+U+rVV10", "program": "dft", "energy_above_hull_meV_per_atom": 40, "magnetic_order": "antiferromagnetic"}, "notes_on_the_results": {"notes": ["In the calculated order, spins are opposed in all of the V–V pairs at 4.92 Å. The real crystal's pattern can be another.", "It isn't an altermagnet, since a translation takes one spin's atoms to the other's, which makes the two spins' bands the same at every k-point. None of the orders that were searched is one."]}}